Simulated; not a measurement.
{"formula": "MgNiFe4O8", "space_group": "C2/m", "property": "lattice thermal conductivity", "of": {"temperature_K": 300}, "method": {"name": "the phonons' Boltzmann equation with three-phonon, four-phonon and isotope scattering but none by spins, and wave-like tunnelling between branches, on forces from r²SCAN+U", "program": "The DFT code, phono3py 4.13 and FourPhonon 1.3, with our own scripts for the force constants", "known_error": "In our test of r²SCAN near 300 K on 44 crystals that are bonded in three dimensions, it lay typically 13% above single crystals' measured values and 50% above polycrystals', and one in ten was off by a factor of 2. None of those was a metal or a magnet, or held hydrogen."}, "notes": ["The conductivity is a mean over directions, for the perfect lattice as it is at 0 K, whether or not that survives to this temperature.", "The force constants were fitted to the forces in 100 randomly displaced supercells, with Born charges found by perturbation theory with PBEsol+U, on the crystal as relaxed in that, with a U of 3.5 eV on Fe and 6.2 eV on Ni.", "The forces are those of the ferrimagnetic state that was calculated, at 0 K. Heat that the spins carry is left out, and so is their scattering of phonons. That scattering would lower the lattice's part, above all where the spins are disordered. In our test at 300 K, MnF₂, MnO and MnTe, and NiO and Fe₂O₃ with a U, came out at 0.7 to 1.4 times their measured conductivities, but Cr₂O₃ at 3.4 times.", "The strongest bonds set the cubic forces' share, which says little of a loosely held atom.", "The carriers' medians are weighted by the heat that each mode carries, and that of the free path needn't be the product of the other two. These medians follow whichever modes still carry the heat, so more scattering can raise them.", "Branches are counted from the lowest at each wavevector.", "The phonons' mesh has 490 wavevectors, and a listed mode's share of the heat is that of all its equivalent wavevectors together. The modes nearest Γ also stand for the longer waves that the mesh misses, so their shares, and those of the lowest frequencies, depend on the mesh.", "Tunnelling between branches is in the conductivity, and is left out of the shares of the heat and of the medians.", "The crystal is taken as perfectly ordered, and any mixing of its elements on one kind of site, as in a solid solution, would usually lower the conductivity, and greatly if their masses differ widely.", "An element's sites are numbered in the order in which the structure lists them.", "The heat capacity and the diffusivity too are the vibrations' alone.", "Wavevectors q are in the reciprocal axes of the conventional cell.", "The remaining notes are on the crystal's structure and ground state.", "In our tests on oxides, the gap in r²SCAN with a U missed measured ones by 0.5 eV on average, and was about as often too wide as too narrow.", "r²SCAN+U can choose the wrong magnetic order, or give one to a crystal that really has none."], "structure": {"cell": {"a": 10.187, "b": 5.934, "c": 5.905, "beta": 124.88}, "sites": [["Mg", "2a", 0, 0, 0], ["Ni", "2c", 0, 0, 0.5], ["Fe", "4f", 0.25, 0.25, 0.5], ["Fe", "4i", 0.3799, 0, 0.1308], ["O", "4i", 0.2472, 0, 0.2627], ["O", "4i", 0.2486, 0, 0.7366], ["O", "8j", 0.0107, 0.2413, 0.2612]], "relaxed_in": "r²SCAN+U (U = 2.4 eV on Ni and 2.5 eV on Fe)", "starting_structure": "a calculated one from the Materials Project"}, "values": {"conductivity_W_per_m_K": 25, "conductivity_by_axis_W_per_m_K": {"a": 25, "b": 26, "c": 24}, "principal_conductivities_W_per_m_K": [24, 26, 26], "isotopically_pure_conductivity_W_per_m_K": 25, "conductivity_in_100_nm_grains_W_per_m_K": 11, "conductivity_by_axis_within_one_100_nm_grain_W_per_m_K": {"a": 10, "b": 12, "c": 10}, "frequency_below_which_heat_is_carried_in_100_nm_grains_cm-1": {"50%": 113, "90%": 266}, "percent_of_heat_by_the_lowest_three_branches_in_100_nm_grains": 71, "lattice_thermal_diffusivity_mm2_per_s": 8.3, "isochoric_heat_capacity_MJ_per_m3_K": 3.01, "heat_carriers": {"median_free_path_nm": 140, "median_speed_km_per_s": 4.0, "median_lifetime_ps": 32, "percent_of_heat_capacity_that_carries_half_the_heat": 0.55}, "frequency_below_which_heat_is_carried_cm-1": {"50%": 77, "90%": 181}, "percent_of_heat_by_frequency_cm-1": {"0 to 50": 26, "50 to 100": 41, "100 to 150": 20, "150 to 200": 4, "200 to 250": 3, "250 to 300": 2, "over 300": 3}, "percent_of_heat_by_branch": {"1": 24, "2": 40, "3": 23, "4": 2, "5": 1, "6": 1, "7 to 42": 10}, "modes_that_carry_the_most_heat": [{"branch": 1, "at": "q = (1/5, 0, 0)", "equivalent_wavevectors": 2, "frequency_cm-1": 34, "speed_km_per_s": 4.2, "lifetime_ps": 280, "percent_of_heat": 4.1}, {"branch": 2, "at": "q = (0, 1/7, 0)", "equivalent_wavevectors": 2, "frequency_cm-1": 35, "speed_km_per_s": 4.4, "lifetime_ps": 240, "percent_of_heat": 4.0}, {"branch": 2, "at": "q = (1/5, 0, 0)", "equivalent_wavevectors": 2, "frequency_cm-1": 35, "speed_km_per_s": 4.3, "lifetime_ps": 240, "percent_of_heat": 3.5}, {"branch": 2, "at": "q = (1/5, 1/7, −1/7)", "equivalent_wavevectors": 4, "frequency_cm-1": 50, "speed_km_per_s": 4.2, "lifetime_ps": 120, "percent_of_heat": 3.0}, {"branch": 3, "at": "q = (1/5, 0, −1/7)", "equivalent_wavevectors": 2, "frequency_cm-1": 65, "speed_km_per_s": 7.6, "lifetime_ps": 61, "percent_of_heat": 3.0}, {"branch": 3, "at": "q = (0, 1/7, 0)", "equivalent_wavevectors": 2, "frequency_cm-1": 64, "speed_km_per_s": 7.8, "lifetime_ps": 58, "percent_of_heat": 3.0}, {"branch": 2, "at": "q = (1/5, 0, −1/7)", "equivalent_wavevectors": 2, "frequency_cm-1": 34, "speed_km_per_s": 4.2, "lifetime_ps": 180, "percent_of_heat": 2.7}, {"branch": 3, "at": "q = (1/5, 1/7, 0)", "equivalent_wavevectors": 4, "frequency_cm-1": 89, "speed_km_per_s": 7.6, "lifetime_ps": 32, "percent_of_heat": 2.7}], "heat_capacity_weighted_anharmonic_linewidth_percent_of_frequency": 1.2, "cubic_forces_at_classical_thermal_displacements_percent_of_harmonic": 17, "four_phonon_percent_of_heat_carrying_phonons_scattering": 3, "tunnelling_percent_of_conductivity": 2}, "ground_state": {"method": "r²SCAN+U", "program": "dft", "energy_above_hull_meV_per_atom": 1, "magnetic_order": "ferrimagnetic"}, "notes_on_the_results": {"notes": ["The direction of the lowest principal value lies 6° from c.", "The conductivity would be 3% higher without four-phonon scattering, and unchanged in the relaxation-time approximation.", "Our own correction for the longest sound waves, which phono3py's mesh samples poorly, gives 18% of the conductivity.", "The grains' walls are taken to scatter every phonon. The conductivity in grains includes 0.48 W/(m K) of tunnelling, which was calculated again with the walls' scattering added to the modes' widths. The values by axis within one grain include tunnelling.", "By the fitted force constants, the lowest optical mode at Γ is 148 cm⁻¹, with 71% of its kinetic energy on Fe (70% on Fe1) and 20% on Ni; and the lowest mode of the waves that double the cell, at q = (0, 0, 1/2), is 102 cm⁻¹, moving the atoms mostly along a, with 56% of its kinetic energy on Fe (39% on Fe1 and 18% on Fe2), 25% on O (13% on O3) and 19% on Ni. A mode can be low because its atoms are heavy, so these shares needn't show which atom is held most loosely.", "A separate calculation of its harmonic spectrum, by frozen waves, found no imaginary mode at its own wavevectors."]}, "run_times": {"this_property": ["Drawing of randomly displaced supercells: 2 s on 4 vCPUs (Intel Xeon).", "r²SCAN+U single point, 104 runs (spin-polarised): from 12 s (42 atoms, 12 k-points) to 55 s (70 atoms, 16 k-points) on 16 vCPUs (AMD EPYC), summing to 45 min.", "PBEsol+U single point (14 atoms, 4×4×4 k-mesh, spin-polarised): 12 s on 4 vCPUs (AMD EPYC).", "PBEsol+U single point (14 atoms, 294 k-points, spin-polarised): 11 s on 16 vCPUs (AMD EPYC).", "PBEsol+U relaxation (14 atoms, 4×4×4 k-mesh, spin-polarised, 5 steps): 9 s on 16 vCPUs (AMD EPYC).", "PBEsol+U single point with band energies, 2 runs (14 atoms, 294 k-points, spin-polarised): 12 s (bands at 5 k-points) and 19 s (bands at 135 k-points) on 16 vCPUs (AMD EPYC).", "PBEsol+U DFPT permittivity and Born charges with their ground state (14 atoms, 5×5×5 k-mesh, further k-points of its own for the field's response, spin-polarised): 46 s on 16 vCPUs (AMD EPYC).", "phono3py and FourPhonon, phonon Boltzmann transport with three-phonon scattering and randomly sampled four-phonon processes, after a fit of force constants to given forces (14 atoms, 490 three-phonon q-points): 7.5 min on 16 vCPUs (AMD EPYC).", "Together these used 15 vCPU-hours."]}}